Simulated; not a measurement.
{"material": "amorphous SiO₂/largely crystalline HfO₂ with an oxide layer of 75% Zr and 25% Nd", "family": "dipole layers between amorphous silica and largely crystalline hafnia", "design": {"dopant": "Zr", "codopant": "Nd", "share": 25}, "added_cations_1e14_per_cm2": {"Nd": 1.81, "Zr": 5.44}, "method": "Learned potentials made this structure. NEP89 quenched the two films, and PET-MAD relaxed them, and then, with every mass set to 25 u, melted the middle of the stack at 5000 K, held it at 3200 K for 4.5 ps, cooled it to 1400 K in 9 ps and then to 100 K, and relaxed it. r²SCAN in our DFT code at 500 eV (PAW, Γ point, dipole correction) then relaxed it for up to 12 steps, towards 0.12 eV/Å. Atoms tagged 0 stayed where the potentials put them, and those tagged 2 moved as one body. The undoped stacks' and crystalline oxides' values were calculated beforehand in our DFT code, with the same PAW files. A threshold shift is the vacuum step of a blank, which is the same stack with a layer of HfO₂, less this stack's. The learned potential is poor for open 4f shells, so it melted La in place of Nd, and only the DFT relaxation tells the two apart. There Nd is trivalent, with its 4f electrons held in the core, so their levels are left out of the gap.", "check_against_measurements": "This method missed its check: for six elements, differences between mean shifts were 0.32 V off, where 0.25 was allowed and predicting no change gives 0.44. That supports a large change's direction, and not its size. The other quantities are unchecked. No measured shift was compared for Nd. No measured shift was compared for Zr.", "limits": "There is no silicon channel, gate metal or fixed charge, and the layer was put at the interface by hand. The potentials have no explicit long-range electrostatics. PET-MAD's energies favour large dipoles more than r²SCAN's do, so it probably exaggerates differences between layers. The slab's free faces can set its gap. The melt's height is fixed by an assumed volume for each oxide, which the added thickness mostly repeats.", "note": "This is one small glass. Its step scatters from glass to glass by 0.6 to 1.2 V, depending on the layer, so only the mean of many is a prediction. A state's shares are as our DFT code divides it among the atoms, and another division would give other shares.", "caution": "Some of these results are doubtful; see the notes after them.", "zero_of_the_shifts": "The blank only adds HfO₂ to HfO₂, which should shift nothing, yet its vacuum step lies 0.26 ± 0.05 V from that of the stack with no layer, for an unknown cause. So the zero of these shifts is unsure by about that much, and those from the blank were mostly more negative than the measured ones. This layer's mean shift is negative from the blank and positive from the stack with no layer, so the calculation doesn't show which way it moves a threshold.", "threshold_shift_of_all_cells_V": {"mean": -0.208, "standard_error": 0.073, "cells": 128, "mean_from_the_stack_with_no_layer": 0.056}, "r2SCAN": {"vacuum_step_hafnia_less_silica_eV": -1.605, "slab_gap_eV": 4.348, "highest_filled_state_shares": {"O": 0.95, "Si": 0.03, "Hf": 0.0, "Nd": 0.01, "Zr": 0.0}, "lowest_empty_state_shares": {"O": 0.39, "Si": 0.0, "Hf": 0.6, "Nd": 0.0, "Zr": 0.0}, "threshold_shift_V": 0.809, "largest_force_left_eV_per_angstrom": 0.113, "dopants": {"Nd": {"effective_coordination_number": 4.63, "oxygen_bond_angstrom": 2.351, "share_of_its_oxygens_on_Si": 0.2, "share_of_its_oxygens_on_Hf": 0.6}, "Zr": {"effective_coordination_number": 5.09, "oxygen_bond_angstrom": 2.069, "share_of_its_oxygens_on_Si": 0.29, "share_of_its_oxygens_on_Hf": 0.5}}, "Si_O_Si_bridges": 44, "oxygens_on_one_Si": 8, "O_O_bonds": 0}, "structure_from_the_learned_potentials": {"cell_angstrom": [10.5, 10.5, 29.0], "elements": "O Si O O Si O O O Si O O O Si Si O O Si O O Si Si Si O O O O O O O Si Si O O Si O Si Si O Si O O O O O O O Si O O Si O Si O Si O Si O O O Si O O O Si O O Si Si O O O O O O Hf O O Hf O Hf O Hf O O Hf O O O O O O Hf O O Hf Hf O O Hf O Hf O O O O O O Hf Hf Hf O Hf O Hf Hf O Hf O O O O Hf O O O Hf Hf O O Hf O O O Hf O O Hf O O O Hf O O O Nd O Zr Nd O O Zr O O Zr Zr O O O O O O O O Zr O Zr O", "tags": "11101001111001111000000001101101110011010000100011111010011010010000101122212222121121212211212111112211211111222112112211221221122212111222122111111111111111111111111", "positions_angstrom": [[0.178, 8.786, 12.324], [9.491, 9.839, 11.938], [5.995, 6.173, 8.971], [5.727, 4.44, 7.229], [5.931, 8.081, 11.161], [9.86, 3.636, 5.829], [4.069, 10.345, 7.568], [7.324, 8.005, 10.321], [0.164, 2.061, 11.498], [6.848, 3.76, 9.528], [6.253, 7.34, 12.592], [3.89, 1.062, 5.225], [5.192, 7.603, 6.013], [7.145, 2.149, 9.609], [0.917, 5.031, 10.091], [3.167, 5.874, 9.07], [1.595, 6.247, 9.256], [2.062, 2.992, 5.578], [9.553, 6.292, 5.987], [6.739, 4.906, 8.386], [4.602, 10.347, 6.022], [10.162, 10.208, 6.455], [0.714, 2.523, 7.765], [4.682, 3.587, 5.141], [3.867, 2.398, 7.484], [7.001, 8.087, 15.104], [2.024, 2.718, 18.019], [0.279, 1.008, 5.658], [8.71, 1.957, 9.022], [8.44, 8.657, 9.314], [3.622, 2.554, 5.864], [1.429, 7.572, 10.201], [4.179, 1.089, 12.464], [6.931, 6.809, 14.04], [6.201, 0.14, 6.19], [4.479, 6.776, 8.857], [1.636, 8.261, 11.691], [0.7, 1.426, 10.112], [4.22, 1.172, 8.51], [3.571, 0.847, 9.928], [7.399, 4.626, 5.253], [4.439, 8.884, 5.315], [8.222, 4.952, 7.7], [5.248, 6.187, 5.218], [5.853, 1.452, 8.825], [1.017, 6.368, 7.694], [5.783, 4.693, 5.636], [9.318, 7.638, 8.323], [9.228, 3.694, 14.197], [9.738, 5.208, 14.014], [5.346, 9.647, 11.429], [3.871, 0.007, 11.289], [10.056, 0.849, 12.342], [8.778, 4.847, 6.153], [7.033, 1.585, 11.134], [7.301, 9.563, 6.693], [8.658, 9.953, 5.914], [7.512, 2.612, 16.764], [2.584, 9.58, 11.466], [10.303, 7.266, 7.078], [9.66, 3.323, 11.139], [10.142, 0.188, 8.009], [4.367, 7.405, 7.384], [0.38, 4.383, 11.464], [7.586, 9.566, 8.295], [0.325, 8.695, 6.425], [10.347, 1.604, 8.776], [0.586, 2.57, 6.15], [10.466, 5.463, 12.56], [6.732, 8.081, 6.29], [9.313, 9.577, 10.331], [4.634, 7.664, 10.235], [8.765, 9.478, 21.845], [5.266, 6.755, 22.044], [1.766, 8.229, 23.43], [3.608, 8.075, 19.728], [3.507, 1.834, 23.853], [0.012, 0.393, 22.323], [5.259, 4.226, 21.847], [0.012, 5.642, 22.33], [8.691, 5.546, 18.252], [5.268, 8.229, 23.434], [3.445, 5.354, 19.84], [5.13, 10.237, 14.394], [7.013, 0.391, 22.331], [1.816, 7.614, 18.105], [7.011, 1.831, 23.859], [7.196, 2.921, 19.572], [0.016, 9.524, 23.797], [1.763, 6.755, 22.042], [10.216, 7.851, 16.312], [8.811, 4.18, 19.775], [1.762, 1.505, 22.038], [8.912, 0.479, 18.251], [8.76, 2.978, 23.434], [1.786, 9.123, 19.691], [3.488, 0.08, 20.208], [3.755, 8.011, 16.242], [6.921, 1.326, 18.229], [3.847, 0.67, 16.446], [1.76, 2.977, 23.431], [7.019, 9.525, 23.807], [0.99, 5.073, 17.948], [10.476, 2.468, 16.505], [3.515, 7.085, 23.853], [8.057, 9.784, 12.692], [3.526, 2.828, 20.005], [5.226, 3.983, 19.659], [0.221, 1.414, 18.25], [3.714, 6.795, 17.927], [0.012, 1.83, 23.855], [3.513, 5.642, 22.328], [8.764, 6.756, 22.043], [3.522, 1.329, 18.538], [1.756, 4.122, 19.652], [8.762, 1.508, 22.041], [10.4, 6.851, 18.09], [10.426, 8.128, 19.691], [3.518, 9.527, 23.805], [0.017, 7.083, 23.858], [10.374, 2.872, 19.564], [8.786, 9.458, 19.738], [5.271, 9.476, 21.848], [5.263, 1.504, 22.045], [6.977, 5.371, 20.242], [8.766, 8.229, 23.431], [7.012, 5.64, 22.332], [0.044, 5.364, 20.255], [5.534, 7.968, 18.016], [3.512, 0.391, 22.328], [7.003, 4.273, 23.808], [1.769, 9.476, 21.844], [1.775, 0.076, 18.247], [5.26, 2.979, 23.433], [7.047, 0.167, 20.126], [0.048, 0.107, 20.194], [5.296, 9.183, 19.814], [8.754, 4.228, 21.85], [7.017, 7.081, 23.859], [1.76, 4.226, 21.848], [7.039, 6.723, 18.687], [0.005, 4.273, 23.804], [3.508, 4.276, 23.805], [5.5, 5.373, 18.101], [5.253, 3.967, 15.923], [7.035, 8.09, 20.153], [8.687, 2.076, 15.251], [1.742, 7.981, 14.96], [1.306, 3.108, 12.089], [8.435, 8.183, 18.044], [3.363, 0.977, 14.463], [6.062, 5.617, 14.682], [7.007, 10.294, 16.697], [8.538, 9.069, 16.055], [6.487, 0.61, 12.789], [0.458, 5.375, 15.124], [5.14, 2.614, 18.064], [2.99, 2.944, 15.136], [6.961, 1.913, 14.149], [5.205, 0.053, 18.345], [1.996, 10.202, 14.451], [9.334, 0.144, 15.259], [2.255, 7.368, 12.85], [1.575, 3.983, 16.233], [3.242, 5.23, 16.624], [5.137, 9.548, 16.274], [8.519, 6.314, 13.989]]}, "structure_after_r2SCAN": {"cell_angstrom": [10.5, 10.5, 29.0], "elements": "O Si O O Si O O O Si O O O Si Si O O Si O O Si Si Si O O O O O O O Si Si O O Si O Si Si O Si O O O O O O O Si O O Si O Si O Si O Si O O O Si O O O Si O O Si Si O O O O O O Hf O O Hf O Hf O Hf O O Hf O O O O O O Hf O O Hf Hf O O Hf O Hf O O O O O O Hf Hf Hf O Hf O Hf Hf O Hf O O O O Hf O O O Hf Hf O O Hf O O O Hf O O Hf O O O Hf O O O Nd O Zr Nd O O Zr O O Zr Zr O O O O O O O O Zr O Zr O", "tags": "11101001111001111000000001101101110011010000100011111010011010010000101122212222121121212211212111112211211111222112112211221221122212111222122111111111111111111111111", "positions_angstrom": [[0.223, 8.905, 12.315], [9.486, 9.908, 11.944], [5.982, 6.156, 8.999], [5.727, 4.44, 7.229], [5.9, 8.19, 11.07], [9.86, 3.636, 5.829], [4.069, 10.345, 7.568], [7.314, 8.029, 10.292], [0.053, 2.177, 11.48], [6.836, 3.752, 9.517], [6.163, 7.519, 12.525], [3.89, 1.062, 5.225], [5.192, 7.603, 6.013], [7.159, 2.149, 9.563], [0.889, 5.055, 10.038], [3.165, 5.887, 9.097], [1.593, 6.273, 9.242], [2.062, 2.992, 5.578], [9.553, 6.292, 5.987], [6.739, 4.906, 8.386], [4.602, 10.347, 6.022], [10.162, 10.208, 6.455], [0.714, 2.523, 7.765], [4.682, 3.587, 5.141], [3.867, 2.398, 7.484], [6.827, 8.332, 15.016], [2.026, 2.995, 17.709], [0.279, 1.008, 5.658], [8.708, 1.97, 8.956], [8.451, 8.67, 9.308], [3.622, 2.554, 5.864], [1.4, 7.622, 10.152], [4.17, 1.243, 12.292], [6.859, 7.059, 13.956], [6.201, 0.14, 6.19], [4.479, 6.776, 8.857], [1.639, 8.308, 11.633], [0.654, 1.496, 10.144], [4.22, 1.172, 8.51], [3.46, 0.889, 9.862], [7.399, 4.626, 5.253], [4.439, 8.884, 5.315], [8.222, 4.952, 7.7], [5.248, 6.187, 5.218], [5.839, 1.437, 8.842], [1.017, 6.368, 7.694], [5.783, 4.693, 5.636], [9.318, 7.638, 8.323], [9.061, 4.082, 14.044], [9.654, 5.559, 13.855], [5.347, 9.77, 11.286], [3.852, 0.083, 11.208], [9.945, 0.962, 12.316], [8.778, 4.847, 6.153], [7.126, 1.564, 11.073], [7.301, 9.563, 6.693], [8.658, 9.953, 5.914], [7.49, 2.948, 16.527], [2.616, 9.606, 11.431], [10.303, 7.266, 7.078], [9.551, 3.419, 11.06], [10.142, 0.188, 8.009], [4.367, 7.405, 7.384], [0.247, 4.502, 11.398], [7.586, 9.566, 8.295], [0.325, 8.695, 6.425], [10.347, 1.604, 8.776], [0.586, 2.57, 6.15], [10.285, 5.696, 12.346], [6.732, 8.081, 6.29], [9.285, 9.608, 10.348], [4.613, 7.742, 10.17], [8.783, 9.782, 21.503], [5.283, 7.059, 21.702], [1.784, 8.533, 23.088], [3.608, 8.374, 19.418], [3.525, 2.137, 23.512], [0.03, 0.696, 21.982], [5.276, 4.529, 21.506], [0.03, 5.945, 21.989], [8.722, 5.83, 17.908], [5.285, 8.532, 23.092], [3.45, 5.662, 19.52], [5.09, 10.395, 14.154], [7.031, 0.695, 21.989], [1.822, 7.89, 17.777], [7.029, 2.134, 23.517], [7.191, 3.214, 19.283], [0.033, 9.828, 23.455], [1.781, 7.058, 21.7], [10.248, 8.178, 15.988], [8.826, 4.465, 19.437], [1.78, 1.809, 21.696], [8.908, 0.816, 17.98], [8.777, 3.281, 23.093], [1.79, 9.419, 19.356], [3.485, 0.376, 19.877], [3.752, 8.282, 15.994], [6.921, 1.603, 17.941], [3.914, 0.953, 16.175], [1.778, 3.28, 23.089], [7.036, 9.828, 23.465], [1.004, 5.362, 17.637], [10.471, 2.81, 16.203], [3.533, 7.389, 23.512], [8.1, 9.79, 12.798], [3.536, 3.131, 19.683], [5.251, 4.263, 19.341], [0.231, 1.702, 17.905], [3.725, 7.052, 17.655], [0.03, 2.134, 23.513], [3.531, 5.945, 21.987], [8.782, 7.059, 21.701], [3.524, 1.606, 18.214], [1.764, 4.411, 19.325], [8.78, 1.812, 21.7], [10.409, 7.148, 17.757], [10.433, 8.425, 19.354], [3.535, 9.831, 23.463], [0.034, 7.386, 23.516], [10.379, 3.164, 19.22], [8.806, 9.753, 19.397], [5.288, 9.779, 21.507], [5.281, 1.808, 21.703], [7.009, 5.683, 19.901], [8.784, 8.532, 23.09], [7.03, 5.944, 21.99], [0.047, 5.661, 19.919], [5.535, 8.226, 17.737], [3.53, 0.695, 21.986], [7.021, 4.577, 23.466], [1.787, 9.78, 21.502], [1.779, 0.352, 17.894], [5.277, 3.283, 23.091], [7.054, 0.451, 19.808], [0.082, 0.399, 19.853], [5.321, 9.448, 19.501], [8.772, 4.531, 21.508], [7.035, 7.385, 23.517], [1.778, 4.53, 21.506], [7.074, 7.007, 18.334], [0.023, 4.577, 23.463], [3.526, 4.58, 23.464], [5.522, 5.632, 17.783], [5.164, 4.199, 15.711], [7.082, 8.377, 19.81], [8.641, 2.397, 15.034], [1.777, 8.25, 14.798], [1.137, 3.254, 12.126], [8.458, 8.491, 17.687], [3.336, 1.226, 14.249], [6.086, 5.806, 14.554], [7.045, 10.587, 16.39], [8.56, 9.347, 15.674], [6.497, 0.671, 12.725], [0.433, 5.699, 14.883], [5.145, 2.883, 17.77], [3.014, 3.209, 14.894], [6.917, 2.088, 13.966], [5.225, 0.318, 18.052], [1.966, 10.459, 14.284], [9.382, 0.49, 15.097], [2.24, 7.391, 12.774], [1.566, 4.266, 15.936], [3.251, 5.482, 16.364], [5.189, 9.76, 16.038], [8.496, 6.729, 13.907]]}, "notes_on_the_results": {"known_limit": "Where our DFT code holds a lanthanide's 4f shell in the core, it uses pslibrary's PAW files with an added f projector. That projector was set by agreement with VASP, so a repeat in VASP isn't wholly independent. "}, "run_times": ["melt and quench of 2 cells with the learned potential PET-MAD, 64 runs (167 atoms): 2,151 to 5,577 s each on 4 vCPUs (AMD EPYC, Intel Xeon).", "r²SCAN relaxation in our DFT code, 128 runs (167 atoms): 138 to 775 s each on 16 vCPUs (AMD EPYC, Intel Xeon).", "HSE06 single point in our DFT code, 4 runs (167 atoms): 468 to 963 s each on 16 vCPUs (AMD EPYC, Intel Xeon)."]}